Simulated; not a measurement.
{"formula": "C15H11Cl2NOS", "space_group": "P-1", "property": "band gap", "method": {"name": "HSE06, without phonons or spin–orbit coupling, but for the values that name the coupling", "program": "dft", "known_error": "In our tests on crystals of molecules or rare-gas atoms, HSE06's gap was 2 to 4.6 eV narrower than our G₀W₀'s and 3.8 narrower than one measured band gap, though 0.3 above one edge of absorption."}, "notes": ["HSE06's band edges were sought on its k-mesh, at points where the ground state's bands lie at or near their edges, and where its own levels pointed to a narrower gap. So a place that symmetry doesn't fix is usually taken from those bands, and is only rough.", "Coordinates of k are in the reciprocal axes of the conventional cell."], "values": {"band_gap_eV": 4.38, "gap_type": "indirect", "valence_top_at": "zone-boundary point k = (0.5, 0, 0)", "conduction_bottom_at": "near k = (0.31, 0.5, 0.05)", "least_direct_gap_eV": 4.43, "least_direct_gap_at": "zone-boundary point k = (0.5, 0.5, 0)", "band_gap_with_spin_orbit_eV": 4.38}, "structure": {"cell": {"a": 7.839, "b": 9.226, "c": 9.85, "alpha": 89.14, "beta": 76.49, "gamma": 73.07}, "sites": [["C", "2i", 0.0124, 0.1909, 0.2909], ["C", "2i", 0.0688, 0.709, 0.9308], ["C", "2i", 0.0919, 0.7448, 0.0611], ["C", "2i", 0.1535, 0.5625, 0.87], ["C", "2i", 0.183, 0.7853, 0.6302], ["C", "2i", 0.1947, 0.6342, 0.131], ["C", "2i", 0.205, 0.0798, 0.0665], ["C", "2i", 0.2571, 0.4515, 0.9392], ["C", "2i", 0.259, 0.6827, 0.5145], ["C", "2i", 0.2755, 0.4883, 0.07], ["C", "2i", 0.2864, 0.8709, 0.668], ["C", "2i", 0.3098, 0.9826, 0.1622], ["C", "2i", 0.437, 0.665, 0.4359], ["C", "2i", 0.4643, 0.8535, 0.5919], ["C", "2i", 0.4622, 0.2496, 0.5232], ["H", "2i", 0.028, 0.8578, 0.1099], ["H", "2i", 0.0637, 0.2809, 0.3217], ["H", "2i", 0.1362, 0.5319, 0.7697], ["H", "2i", 0.1793, 0.6149, 0.4854], ["H", "2i", 0.2108, 0.6625, 0.2327], ["H", "2i", 0.2291, 0.9515, 0.7575], ["H", "2i", 0.3169, 0.3365, 0.8933], ["H", "2i", 0.3542, 0.8645, 0.1226], ["H", "2i", 0.4328, 0.0167, 0.1597], ["H", "2i", 0.4531, 0.0812, 0.3802], ["H", "2i", 0.4971, 0.5837, 0.3469], ["O", "2i", 0.2631, 0.0709, 0.9398], ["N", "2i", 0.0421, 0.1797, 0.1383], ["S", "2i", 0.1549, 0.0074, 0.3329], ["Cl", "2i", 0.2373, 0.2719, 0.6161], ["Cl", "2i", 0.3999, 0.3499, 0.1609]], "relaxed_in": "r²SCAN+rVV10", "starting_structure": "a measured one from the Crystallography Open Database"}, "ground_state": {"method": "r²SCAN+rVV10", "program": "dft", "energy_above_hull_meV_per_atom": 249, "band_gap_eV": 3.57, "magnetic_order": "none"}, "notes_on_the_results": {"notes": ["Spin–orbit coupling doesn't change the gap in r²SCAN on this structure, and so is taken not to change HSE06's.", "The remaining notes are on the crystal's structure and ground state.", "Its volume ends 6% smaller than in the measured structure from which it began. The calculation leaves out thermal and zero-point expansion."]}, "run_times": {"this_property": ["HSE06 single point with band energies (62 atoms, 12 k-points, bands at 9 k-points): 47 s on 32 vCPUs (Intel Xeon).", "r²SCAN single point, 2 runs (62 atoms): 9 s (18 k-points) and 24 s (60 k-points) on 16 vCPUs (Intel Xeon).", "r²SCAN single point with band energies, 3 runs (62 atoms, 18 k-points): from 14 s (bands at 15 k-points) to 46 s (bands at 88 k-points) on 16 vCPUs, summing to 83 s.", "r²SCAN+SOC single point with band energies (62 atoms, 18 k-points, with a search for the band edges over many further k-points): 55 s on 16 vCPUs (Intel Xeon).", "Together these used 71 vCPU-minutes.", "Of these, the runs added for a study of the band edges with spin–orbit coupling (methods run: r²SCAN, r²SCAN+SOC) used 46 vCPU-minutes.", "A calculation may also rest on runs that weren't added for it."]}}